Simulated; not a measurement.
{"formula": "As2O5", "space_group": "P4_12_12", "property": "infrared spectrum", "method": {"name": "r²SCAN, from the harmonic vibrations at Γ and the Born charges", "program": "dft", "known_error": "In our tests of r²SCAN on 200 measured infrared and Raman lines of 41 crystals, half of the frequencies were within 1.6% and nine in ten within 7%, soft ones worst, but no intensity was compared with a measurement."}, "notes": ["By symmetry, the optical modes are 9A1 + 12B1 + 9B2, seen in Raman spectra alone; 11A2, seen in infrared spectra alone; and 20E, seen in both Raman and infrared spectra.", "Only a few kinds of bond are examined in naming a mode's motion, so it may also stretch others.", "The lines are at their harmonic, transverse frequencies. Stability away from Γ wasn't calculated. Intensities are areas, averaged over directions and for a mole of the formula as it's written. A relative one has the largest as 100, and is null where symmetry forbids the line. Brackets give the direction of the field that is absorbed. Only the main shares of the kinetic energy are given.", "The remaining notes are on the crystal's structure and ground state.", "A measured crystal that otherwise matches it is reported with a distortion to a lower symmetry, which the calculated one lacks.", "The gap in r²SCAN is typically 20 to 30% too narrow, by our tests."], "caution": "Some of these results are doubtful; see the notes after them.", "structure": {"cell": {"a": 8.609, "c": 4.634}, "sites": [["As", "4a", 0.0978, 0.0978, 0], ["As", "4a", 0.7159, 0.7159, 0], ["O", "4a", 0.4444, 0.4444, 0], ["O", "8b", 0.0244, 0.7552, 0.6742], ["O", "8b", 0.1554, 0.264, 0.7692]], "relaxed_in": "r²SCAN", "starting_structure": "a measured one from the Crystallography Open Database"}, "values": {"infrared_active_lines": 31, "strongest_line_cm-1": 795, "its_intensity_km_per_mol": 1605, "total_intensity_km_per_mol": 5366, "highest_polar_longitudinal_frequency_cm-1": 956, "lines": [{"frequency_cm-1": 24, "symmetry": "B1", "relative_intensity": null, "raman_active": true, "kinetic_energy": "O 80%, As 20%"}, {"frequency_cm-1": 55, "symmetry": "B1", "relative_intensity": null, "raman_active": true, "kinetic_energy": "O 55%, As 45%"}, {"frequency_cm-1": 63, "symmetry": "A2 (∥ c)", "relative_intensity": 0, "raman_active": false, "kinetic_energy": "O 89%"}, {"frequency_cm-1": 117, "symmetry": "B1", "relative_intensity": null, "raman_active": true, "kinetic_energy": "As 66%, O 34%"}, {"frequency_cm-1": 139, "symmetry": "E (⊥ c)", "relative_intensity": 0, "raman_active": true, "kinetic_energy": "O 52%, As 48%"}, {"frequency_cm-1": 160, "symmetry": "E (⊥ c)", "relative_intensity": 0, "raman_active": true, "kinetic_energy": "As 56%, O 44%"}, {"frequency_cm-1": 181, "symmetry": "A2 (∥ c)", "relative_intensity": 0, "raman_active": false, "kinetic_energy": "As 79%, O 21%"}, {"frequency_cm-1": 201, "symmetry": "E (⊥ c)", "relative_intensity": 3, "raman_active": true, "kinetic_energy": "O 57%, As 43%"}, {"frequency_cm-1": 207, "symmetry": "B2", "relative_intensity": null, "raman_active": true, "kinetic_energy": "O 74%, As 26%"}, {"frequency_cm-1": 208, "symmetry": "A1", "relative_intensity": null, "raman_active": true, "kinetic_energy": "As 81%, O 19%"}, {"frequency_cm-1": 224, "symmetry": "E (⊥ c)", "relative_intensity": 3, "raman_active": true, "kinetic_energy": "As 51%, O 49%"}, {"frequency_cm-1": 226, "symmetry": "B1", "relative_intensity": null, "raman_active": true, "kinetic_energy": "As 66%, O 34%"}, {"frequency_cm-1": 234, "symmetry": "A2 (∥ c)", "relative_intensity": 0, "raman_active": false, "kinetic_energy": "As 63%, O 37%"}, {"frequency_cm-1": 237, "symmetry": "B1", "relative_intensity": null, "raman_active": true, "kinetic_energy": "As 50%, O 50%"}, {"frequency_cm-1": 242, "symmetry": "A2 (∥ c)", "relative_intensity": 0, "raman_active": false, "kinetic_energy": "O 81%, As 19%"}, {"frequency_cm-1": 255, "symmetry": "A1", "relative_intensity": null, "raman_active": true, "kinetic_energy": "O 96%"}, {"frequency_cm-1": 271, "symmetry": "E (⊥ c)", "relative_intensity": 0, "raman_active": true, "kinetic_energy": "O 63%, As 37%"}, {"frequency_cm-1": 285, "symmetry": "E (⊥ c)", "relative_intensity": 17, "raman_active": true, "kinetic_energy": "O 76%, As 24%"}, {"frequency_cm-1": 285, "symmetry": "A2 (∥ c)", "relative_intensity": 47, "raman_active": false, "kinetic_energy": "O 63%, As 37%"}, {"frequency_cm-1": 294, "symmetry": "B1", "relative_intensity": null, "raman_active": true, "kinetic_energy": "O 62%, As 38%"}, {"frequency_cm-1": 310, "symmetry": "B2", "relative_intensity": null, "raman_active": true, "kinetic_energy": "O 51%, As 49%"}, {"frequency_cm-1": 310, "symmetry": "E (⊥ c)", "relative_intensity": 19, "raman_active": true, "kinetic_energy": "O 77%, As 23%"}, {"frequency_cm-1": 319, "symmetry": "B2", "relative_intensity": null, "raman_active": true, "kinetic_energy": "As 53%, O 47%"}, {"frequency_cm-1": 334, "symmetry": "A2 (∥ c)", "relative_intensity": 0, "raman_active": false, "kinetic_energy": "O 58%, As 42%"}, {"frequency_cm-1": 339, "symmetry": "B1", "relative_intensity": null, "raman_active": true, "kinetic_energy": "O 78%, As 22%"}, {"frequency_cm-1": 352, "symmetry": "E (⊥ c)", "relative_intensity": 6, "raman_active": true, "kinetic_energy": "O 58%, As 42%"}, {"frequency_cm-1": 365, "symmetry": "A1", "relative_intensity": null, "raman_active": true, "kinetic_energy": "As 51%, O 49%"}, {"frequency_cm-1": 376, "symmetry": "A1", "relative_intensity": null, "raman_active": true, "kinetic_energy": "O 87%"}, {"frequency_cm-1": 376, "symmetry": "E (⊥ c)", "relative_intensity": 0, "raman_active": true, "kinetic_energy": "As 58%, O 42%"}, {"frequency_cm-1": 398, "symmetry": "B2", "relative_intensity": null, "raman_active": true, "kinetic_energy": "O 80%, As 20%"}, {"frequency_cm-1": 421, "symmetry": "E (⊥ c)", "relative_intensity": 0, "raman_active": true, "kinetic_energy": "O 87%"}, {"frequency_cm-1": 430, "symmetry": "A1", "relative_intensity": null, "raman_active": true, "kinetic_energy": "O 90%"}, {"frequency_cm-1": 432, "symmetry": "E (⊥ c)", "relative_intensity": 0, "raman_active": true, "kinetic_energy": "O 86%"}, {"frequency_cm-1": 440, "symmetry": "A2 (∥ c)", "relative_intensity": 4, "raman_active": false, "kinetic_energy": "O 81%, As 19%"}, {"frequency_cm-1": 445, "symmetry": "B1", "relative_intensity": null, "raman_active": true, "kinetic_energy": "O 68%, As 32%", "motion": "stretches As–O"}, {"frequency_cm-1": 447, "symmetry": "E (⊥ c)", "relative_intensity": 17, "raman_active": true, "kinetic_energy": "O 86%"}, {"frequency_cm-1": 477, "symmetry": "B2", "relative_intensity": null, "raman_active": true, "kinetic_energy": "O 90%"}, {"frequency_cm-1": 483, "symmetry": "A1", "relative_intensity": null, "raman_active": true, "kinetic_energy": "O 93%"}, {"frequency_cm-1": 488, "symmetry": "B2", "relative_intensity": null, "raman_active": true, "kinetic_energy": "O 89%"}, {"frequency_cm-1": 520, "symmetry": "E (⊥ c)", "relative_intensity": 6, "raman_active": true, "kinetic_energy": "O 66%, As 34%"}, {"frequency_cm-1": 561, "symmetry": "B2", "relative_intensity": null, "raman_active": true, "kinetic_energy": "O 85%, As 15%"}, {"frequency_cm-1": 562, "symmetry": "E (⊥ c)", "relative_intensity": 7, "raman_active": true, "kinetic_energy": "O 95%"}, {"frequency_cm-1": 563, "symmetry": "A1", "relative_intensity": null, "raman_active": true, "kinetic_energy": "O 84%, As 16%"}, {"frequency_cm-1": 570, "symmetry": "B1", "relative_intensity": null, "raman_active": true, "kinetic_energy": "O 68%, As 32%", "motion": "stretches As–O"}, {"frequency_cm-1": 577, "symmetry": "E (⊥ c)", "relative_intensity": 28, "raman_active": true, "kinetic_energy": "O 76%, As 24%"}, {"frequency_cm-1": 625, "symmetry": "A2 (∥ c)", "relative_intensity": 4, "raman_active": false, "kinetic_energy": "O 73%, As 27%", "motion": "stretches As–O"}, {"frequency_cm-1": 691, "symmetry": "A2 (∥ c)", "relative_intensity": 0, "raman_active": false, "kinetic_energy": "O 91%", "motion": "stretches As–O"}, {"frequency_cm-1": 700, "symmetry": "B1", "relative_intensity": null, "raman_active": true, "kinetic_energy": "O 95%", "motion": "stretches As–O"}, {"frequency_cm-1": 752, "symmetry": "E (⊥ c)", "relative_intensity": 0, "raman_active": true, "kinetic_energy": "O 94%", "motion": "stretches As–O"}, {"frequency_cm-1": 773, "symmetry": "A1", "relative_intensity": null, "raman_active": true, "kinetic_energy": "O 83%, As 17%", "motion": "stretches As–O"}, {"frequency_cm-1": 779, "symmetry": "A2 (∥ c)", "relative_intensity": 45, "raman_active": false, "kinetic_energy": "O 86%", "motion": "stretches As–O"}, {"frequency_cm-1": 795, "symmetry": "E (⊥ c)", "relative_intensity": 100, "raman_active": true, "kinetic_energy": "O 88%", "motion": "stretches As–O"}, {"frequency_cm-1": 817, "symmetry": "B1", "relative_intensity": null, "raman_active": true, "kinetic_energy": "O 89%", "motion": "stretches As–O"}, {"frequency_cm-1": 841, "symmetry": "E (⊥ c)", "relative_intensity": 0, "raman_active": true, "kinetic_energy": "O 86%", "motion": "stretches As–O"}, {"frequency_cm-1": 851, "symmetry": "B1", "relative_intensity": null, "raman_active": true, "kinetic_energy": "O 87%", "motion": "stretches As–O"}, {"frequency_cm-1": 866, "symmetry": "B2", "relative_intensity": null, "raman_active": true, "kinetic_energy": "O 97%", "motion": "stretches As–O"}, {"frequency_cm-1": 885, "symmetry": "A2 (∥ c)", "relative_intensity": 20, "raman_active": false, "kinetic_energy": "O 87%", "motion": "stretches As–O"}, {"frequency_cm-1": 894, "symmetry": "E (⊥ c)", "relative_intensity": 0, "raman_active": true, "kinetic_energy": "O 92%", "motion": "stretches As–O"}, {"frequency_cm-1": 935, "symmetry": "A1", "relative_intensity": null, "raman_active": true, "kinetic_energy": "O 99%", "motion": "stretches As–O"}, {"frequency_cm-1": 947, "symmetry": "E (⊥ c)", "relative_intensity": 3, "raman_active": true, "kinetic_energy": "O 93%", "motion": "stretches As–O"}, {"frequency_cm-1": 969, "symmetry": "B2", "relative_intensity": null, "raman_active": true, "kinetic_energy": "O 87%", "motion": "stretches As–O"}]}, "ground_state": {"method": "r²SCAN", "program": "dft", "energy_above_hull_meV_per_atom": 0, "magnetic_order": "none"}, "notes_on_the_results": {"notes": ["The Born charges, as means over directions and each element's atoms, are 4.47 for As and −1.79 for O. A line's dipole needn't follow from the mean Born charges, since their principal values run from 2.74 to 5.54 for As and from −3.33 to −0.90 for O.", "The lowest vibration at Γ, at 24 cm⁻¹, is too near zero to tell whether the crystal would distort.", "The stiffness against its softest strain is too small, or too uncertain, to tell whether the structure is mechanically stable."]}, "run_times": {"this_property": ["r²SCAN DFPT Γ-point phonons, permittivity and Born charges with their ground state (28 atoms, 54 k-points, further k-points of its own for the field's response): 1.9 min on 16 vCPUs (AMD EPYC)."]}}